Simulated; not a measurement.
{"material": "amorphous Y₀.₇La₀.₃O₁.₅ on 4H-SiC", "family": "amorphous insulators on GaN and silicon carbide", "design": {"channel": "4H-SiC", "host": "Y", "guest": "La", "share": 0.3, "nitrogen": 0}, "what": "one periodic stack of amorphous Y₀.₇La₀.₃O₁.₅ and 4H-SiC(0001), with two interfaces", "formula": "La11Y25C120H24O66Si120", "method": "Quenched from the melt with the learned potential PET-MAD, and partly relaxed in r²SCAN with the channel's inner planes held. The barriers use this stack's line-up, HSE06 edges for the channel, and dielectric-dependent PBE0 edges for the vibrating glass. The channel is two mirrored halves, whose backs are capped with hydrogen and face each other across a gap.", "check_against_measurements": {"summary": "Barriers for holes were compared with 18 photoemission values from three groups, mostly of simple oxides on GaN. A change of insulator within one group's values was 0.63 eV off, against 1.03 eV for predicting no change, but among the metal oxides alone it was hardly better than predicting no change. Barriers for electrons failed the same check (1.6 eV off, no better than no change), and oxynitrides, the interface's own dipole and the other properties are unchecked.", "properties": {"barrier for holes": {"bar": "missed, with an error in a change of 0.63 eV, where 0.5 was allowed and predicting no change gives 1.03", "least_change_taken_as_resolved": "0.65 eV"}}, "failed": {"barrier for electrons": "an error in a change of 1.63 eV, against a bar of 0.50 and 1.60 for predicting no change"}}, "known_limit": "Against 12 measured cases on GaN and SiC, ten of this method's conduction edges were within about 0.8 eV, as often high as low. MgO's was about 3 eV too low, and that of an oxide of Al and Ti 1.5 eV too high. So a change in the barrier for electrons between insulators was no better than predicting none.", "caveats": ["By our own rule, a cell is partly crystallised if its cations' strongest Bragg peak is over half a perfect crystal's. Glassy ones have 0.15 to 0.4 of it, and some lie between.", "The hybrid's gaps of these glasses can miss those of real films by about 2 eV either way. Silica's is 9.9 eV against a measured 8.9 (Afanas'ev and Stesmans, 2000), and MgO's barriers on GaN are 2.3 eV for holes and 0.1 for electrons, against a measured 1.2 and 2.8 (Supardan and colleagues, 2019)."], "caution": "Some of these results are doubtful; see the notes after them.", "quench_ps": 13.8, "partly_crystallised": false, "strongest_bragg_peak_of_the_cations": 0.379, "barriers_ev": {"electrons": 0.461, "holes": 1.831}, "r2scan_gap_at_one_k_point_ev": 1.73, "largest_force_left_ev_angstrom": 0.634, "structure_from_learned_potential": {"lattice_angstrom": [[9.228, 5.328, 0.0], [-9.228, 5.328, 0.0], [0.0, 0.0, 45.345]], "sites_fractional": [["Si", 0.9984, 0.5048, 0.605], ["Si", 0.166, 0.8346, 0.6063], ["Si", 0.9976, 0.0045, 0.6037], ["Si", 0.1631, 0.3363, 0.6051], ["Si", 0.3335, 0.6673, 0.6061], ["Si", 0.3296, 0.1674, 0.6061], ["Si", 0.5022, 0.5064, 0.604], ["Si", 0.6649, 0.8374, 0.5983], ["Si", 0.4993, 0.0038, 0.6071], ["Si", 0.6629, 0.3347, 0.6048], ["Si", 0.834, 0.6789, 0.6022], ["Si", 0.8285, 0.1691, 0.6055], ["C", 0.1671, 0.669, 0.5913], ["C", 0.3321, 0.0017, 0.592], ["C", 0.1654, 0.1703, 0.5907], ["C", 0.3325, 0.5019, 0.5908], ["C", 0.496, 0.8363, 0.5907], ["C", 0.4971, 0.3351, 0.5911], ["C", 0.6652, 0.6701, 0.5882], ["C", 0.8325, 0.0055, 0.5894], ["C", 0.6638, 0.1689, 0.5909], ["C", 0.8309, 0.5051, 0.5911], ["C", 0.0035, 0.8398, 0.5899], ["C", 0.9965, 0.3361, 0.5912], ["Si", 0.1669, 0.6671, 0.5495], ["Si", 0.3331, 0.0003, 0.5499], ["Si", 0.1669, 0.1674, 0.5492], ["Si", 0.3327, 0.5, 0.5492], ["Si", 0.4988, 0.8339, 0.5488], ["Si", 0.499, 0.333, 0.5493], ["Si", 0.6661, 0.6668, 0.5475], ["Si", 0.8334, 0.0012, 0.5481], ["Si", 0.6659, 0.1669, 0.5494], ["Si", 0.8329, 0.5005, 0.5491], ["Si", 0.0016, 0.8347, 0.5487], ["Si", 0.9993, 0.3339, 0.5494], ["C", 0.1667, 0.5, 0.5351], ["C", 0.3333, 0.8333, 0.5351], ["C", 0.1667, 1.0, 0.5351], ["C", 0.3333, 0.3333, 0.5351], ["C", 0.5, 0.6667, 0.5351], ["C", 0.5, 0.1667, 0.5351], ["C", 0.6667, 0.5, 0.5351], ["C", 0.8333, 0.8333, 0.5351], ["C", 0.6667, 1.0, 0.5351], ["C", 0.8333, 0.3333, 0.5351], ["C", 0.0, 0.6667, 0.5351], ["C", 0.0, 0.1667, 0.5351], ["Si", 0.1667, 0.5, 0.4933], ["Si", 0.3333, 0.8333, 0.4933], ["Si", 0.1667, 1.0, 0.4933], ["Si", 0.3333, 0.3333, 0.4933], ["Si", 0.5, 0.6667, 0.4933], ["Si", 0.5, 0.1667, 0.4933], ["Si", 0.6667, 0.5, 0.4933], ["Si", 0.8333, 0.8333, 0.4933], ["Si", 0.6667, 1.0, 0.4933], ["Si", 0.8333, 0.3333, 0.4933], ["Si", 0.0, 0.6667, 0.4933], ["Si", 0.0, 0.1667, 0.4933], ["C", 0.1667, 0.6667, 0.4794], ["C", 0.3333, 0.0, 0.4794], ["C", 0.1667, 0.1667, 0.4794], ["C", 0.3333, 0.5, 0.4794], ["C", 0.5, 0.8333, 0.4794], ["C", 0.5, 0.3333, 0.4794], ["C", 0.6667, 0.6667, 0.4794], ["C", 0.8333, 0.0, 0.4794], ["C", 0.6667, 0.1667, 0.4794], ["C", 0.8333, 0.5, 0.4794], ["C", 0.0, 0.8333, 0.4794], ["C", 0.0, 0.3333, 0.4794], ["Si", 0.1667, 0.6667, 0.4378], ["Si", 0.3333, 0.0, 0.4378], ["Si", 0.1667, 0.1667, 0.4378], ["Si", 0.3333, 0.5, 0.4378], ["Si", 0.5, 0.8333, 0.4378], ["Si", 0.5, 0.3333, 0.4378], ["Si", 0.6667, 0.6667, 0.4378], ["Si", 0.8333, 0.0, 0.4378], ["Si", 0.6667, 0.1667, 0.4378], ["Si", 0.8333, 0.5, 0.4378], ["Si", 0.0, 0.8333, 0.4378], ["Si", 0.0, 0.3333, 0.4378], ["C", 1.0, 0.5, 0.424], ["C", 0.1667, 0.8333, 0.424], ["C", 0.0, 0.0, 0.424], ["C", 0.1667, 0.3333, 0.424], ["C", 0.3333, 0.6667, 0.424], ["C", 0.3333, 0.1667, 0.424], ["C", 0.5, 0.5, 0.424], ["C", 0.6667, 0.8333, 0.424], ["C", 0.5, 1.0, 0.424], ["C", 0.6667, 0.3333, 0.424], ["C", 0.8333, 0.6667, 0.424], ["C", 0.8333, 0.1667, 0.424], ["Si", 1.0, 0.5, 0.3822], ["Si", 0.1667, 0.8333, 0.3822], ["Si", 0.0, 0.0, 0.3822], ["Si", 0.1667, 0.3333, 0.3822], ["Si", 0.3333, 0.6667, 0.3822], ["Si", 0.3333, 0.1667, 0.3822], ["Si", 0.5, 0.5, 0.3822], ["Si", 0.6667, 0.8333, 0.3822], ["Si", 0.5, 1.0, 0.3822], ["Si", 0.6667, 0.3333, 0.3822], ["Si", 0.8333, 0.6667, 0.3822], ["Si", 0.8333, 0.1667, 0.3822], ["C", 0.1667, 0.6667, 0.3683], ["C", 0.3333, 0.0, 0.3683], ["C", 0.1667, 0.1667, 0.3683], ["C", 0.3333, 0.5, 0.3683], ["C", 0.5, 0.8333, 0.3683], ["C", 0.5, 0.3333, 0.3683], ["C", 0.6667, 0.6667, 0.3683], ["C", 0.8333, 0.0, 0.3683], ["C", 0.6667, 0.1667, 0.3683], ["C", 0.8333, 0.5, 0.3683], ["C", 0.0, 0.8333, 0.3683], ["C", 0.0, 0.3333, 0.3683], ["H", 0.1667, 0.6667, 0.3447], ["H", 0.3333, 0.0, 0.3447], ["H", 0.1667, 0.1667, 0.3447], ["H", 0.3333, 0.5, 0.3447], ["H", 0.5, 0.8333, 0.3447], ["H", 0.5, 0.3333, 0.3447], ["H", 0.6667, 0.6667, 0.3447], ["H", 0.8333, 0.0, 0.3447], ["H", 0.6667, 0.1667, 0.3447], ["H", 0.8333, 0.5, 0.3447], ["H", 0.0, 0.8333, 0.3447], ["H", 0.0, 0.3333, 0.3447], ["Si", 0.0046, 0.5014, 0.0], ["Si", 0.1641, 0.829, 0.0008], ["Si", 0.0058, 0.0042, 0.0001], ["Si", 0.172, 0.3349, 0.999], ["Si", 0.3356, 0.6695, 0.9984], ["Si", 0.3406, 0.1664, 0.9984], ["Si", 0.5057, 0.4984, 0.9994], ["Si", 0.667, 0.8319, 0.9977], ["Si", 0.5069, 0.0046, 0.9995], ["Si", 0.6714, 0.3349, 0.0031], ["Si", 0.8345, 0.6716, 0.9995], ["Si", 0.836, 0.1674, 0.9989], ["C", 0.1693, 0.6659, 0.0145], ["C", 0.3351, 0.9988, 0.0132], ["C", 0.1742, 0.1696, 0.0133], ["C", 0.3382, 0.5023, 0.0128], ["C", 0.5029, 0.8352, 0.013], ["C", 0.5021, 0.3321, 0.0144], ["C", 0.6674, 0.667, 0.0137], ["C", 0.8345, 0.9996, 0.013], ["C", 0.6716, 0.1683, 0.0147], ["C", 0.8381, 0.5049, 0.0137], ["C", 0.0009, 0.8351, 0.0144], ["C", 0.0037, 0.3337, 0.0135], ["Si", 0.1675, 0.6664, 0.0556], ["Si", 0.3335, 0.9999, 0.055], ["Si", 0.1683, 0.1674, 0.055], ["Si", 0.3342, 0.5007, 0.0547], ["Si", 0.5005, 0.8335, 0.0548], ["Si", 0.5, 0.3329, 0.0558], ["Si", 0.6666, 0.6671, 0.0551], ["Si", 0.833, 0.9996, 0.0548], ["Si", 0.6675, 0.1668, 0.0559], ["Si", 0.834, 0.5008, 0.0555], ["Si", 0.9998, 0.8337, 0.0556], ["Si", 0.0008, 0.3332, 0.0551], ["C", 0.1667, 0.5, 0.0693], ["C", 0.3333, 0.8333, 0.0693], ["C", 0.1667, 1.0, 0.0693], ["C", 0.3333, 0.3333, 0.0693], ["C", 0.5, 0.6667, 0.0693], ["C", 0.5, 0.1667, 0.0693], ["C", 0.6667, 0.5, 0.0693], ["C", 0.8333, 0.8333, 0.0693], ["C", 0.6667, 1.0, 0.0693], ["C", 0.8333, 0.3333, 0.0693], ["C", 0.0, 0.6667, 0.0693], ["C", 0.0, 0.1667, 0.0693], ["Si", 0.1667, 0.5, 0.1111], ["Si", 0.3333, 0.8333, 0.1111], ["Si", 0.1667, 1.0, 0.1111], ["Si", 0.3333, 0.3333, 0.1111], ["Si", 0.5, 0.6667, 0.1111], ["Si", 0.5, 0.1667, 0.1111], ["Si", 0.6667, 0.5, 0.1111], ["Si", 0.8333, 0.8333, 0.1111], ["Si", 0.6667, 1.0, 0.1111], ["Si", 0.8333, 0.3333, 0.1111], ["Si", 0.0, 0.6667, 0.1111], ["Si", 0.0, 0.1667, 0.1111], ["C", 0.1667, 0.6667, 0.125], ["C", 0.3333, 0.0, 0.125], ["C", 0.1667, 0.1667, 0.125], ["C", 0.3333, 0.5, 0.125], ["C", 0.5, 0.8333, 0.125], ["C", 0.5, 0.3333, 0.125], ["C", 0.6667, 0.6667, 0.125], ["C", 0.8333, 0.0, 0.125], ["C", 0.6667, 0.1667, 0.125], ["C", 0.8333, 0.5, 0.125], ["C", 0.0, 0.8333, 0.125], ["C", 0.0, 0.3333, 0.125], ["Si", 0.1667, 0.6667, 0.1666], ["Si", 0.3333, 0.0, 0.1666], ["Si", 0.1667, 0.1667, 0.1666], ["Si", 0.3333, 0.5, 0.1666], ["Si", 0.5, 0.8333, 0.1666], ["Si", 0.5, 0.3333, 0.1666], ["Si", 0.6667, 0.6667, 0.1666], ["Si", 0.8333, 0.0, 0.1666], ["Si", 0.6667, 0.1667, 0.1666], ["Si", 0.8333, 0.5, 0.1666], ["Si", 0.0, 0.8333, 0.1666], ["Si", 0.0, 0.3333, 0.1666], ["C", 1.0, 0.5, 0.1803], ["C", 0.1667, 0.8333, 0.1803], ["C", 0.0, 0.0, 0.1803], ["C", 0.1667, 0.3333, 0.1803], ["C", 0.3333, 0.6667, 0.1803], ["C", 0.3333, 0.1667, 0.1803], ["C", 0.5, 0.5, 0.1803], ["C", 0.6667, 0.8333, 0.1803], ["C", 0.5, 1.0, 0.1803], ["C", 0.6667, 0.3333, 0.1803], ["C", 0.8333, 0.6667, 0.1803], ["C", 0.8333, 0.1667, 0.1803], ["Si", 1.0, 0.5, 0.2221], ["Si", 0.1667, 0.8333, 0.2221], ["Si", 0.0, 0.0, 0.2221], ["Si", 0.1667, 0.3333, 0.2221], ["Si", 0.3333, 0.6667, 0.2221], ["Si", 0.3333, 0.1667, 0.2221], ["Si", 0.5, 0.5, 0.2221], ["Si", 0.6667, 0.8333, 0.2221], ["Si", 0.5, 1.0, 0.2221], ["Si", 0.6667, 0.3333, 0.2221], ["Si", 0.8333, 0.6667, 0.2221], ["Si", 0.8333, 0.1667, 0.2221], ["C", 0.1667, 0.6667, 0.236], ["C", 0.3333, 0.0, 0.236], ["C", 0.1667, 0.1667, 0.236], ["C", 0.3333, 0.5, 0.236], ["C", 0.5, 0.8333, 0.236], ["C", 0.5, 0.3333, 0.236], ["C", 0.6667, 0.6667, 0.236], ["C", 0.8333, 0.0, 0.236], ["C", 0.6667, 0.1667, 0.236], ["C", 0.8333, 0.5, 0.236], ["C", 0.0, 0.8333, 0.236], ["C", 0.0, 0.3333, 0.236], ["H", 0.1667, 0.6667, 0.2596], ["H", 0.3333, 0.0, 0.2596], ["H", 0.1667, 0.1667, 0.2596], ["H", 0.3333, 0.5, 0.2596], ["H", 0.5, 0.8333, 0.2596], ["H", 0.5, 0.3333, 0.2596], ["H", 0.6667, 0.6667, 0.2596], ["H", 0.8333, 0.0, 0.2596], ["H", 0.6667, 0.1667, 0.2596], ["H", 0.8333, 0.5, 0.2596], ["H", 0.0, 0.8333, 0.2596], ["H", 0.0, 0.3333, 0.2596], ["La", 0.0161, 0.0516, 0.7956], ["O", 0.8269, 0.7041, 0.6374], ["O", 0.5288, 0.6481, 0.8646], ["Y", 0.737, 0.0376, 0.7487], ["O", 0.6582, 0.3443, 0.8517], ["O", 0.4624, 0.2117, 0.7111], ["Y", 0.925, 0.4665, 0.867], ["Y", 0.1799, 0.6475, 0.6732], ["O", 0.1146, 0.66, 0.8957], ["La", 0.4104, 0.6869, 0.7419], ["O", 0.0964, 0.9151, 0.9156], ["O", 0.8001, 0.5564, 0.7501], ["O", 0.5145, 0.4828, 0.9638], ["O", 0.9648, 0.8323, 0.7722], ["O", 0.4198, 0.9277, 0.7612], ["O", 0.7157, 0.6339, 0.6926], ["O", 0.2668, 0.4802, 0.7683], ["O", 0.9739, 0.1733, 0.7524], ["O", 0.7572, 0.1374, 0.7043], ["O", 0.0549, 0.4287, 0.698], ["Y", 0.9767, 0.6535, 0.932], ["O", 0.4756, 0.1274, 0.8111], ["O", 0.6632, 0.3371, 0.6411], ["O", 0.3359, 0.6755, 0.9625], ["O", 0.2268, 0.0653, 0.7598], ["La", 0.3304, 0.7021, 0.8681], ["Y", 0.3705, 0.8839, 0.809], ["Y", 0.6731, 0.5562, 0.8688], ["O", 0.4831, 0.8232, 0.9072], ["Y", 0.995, 0.3322, 0.9351], ["O", 0.7617, 0.0144, 0.7975], ["Y", 0.5917, 0.3193, 0.935], ["O", 0.5206, 0.0242, 0.9642], ["O", 0.1696, 0.2888, 0.8166], ["La", 0.894, 0.3925, 0.7371], ["O", 0.2694, 0.9011, 0.8512], ["La", 0.4271, 0.4705, 0.8067], ["O", 0.8298, 0.7093, 0.9007], ["La", 0.4317, 0.5765, 0.9284], ["O", 0.2189, 0.1399, 0.8712], ["O", 0.6726, 0.629, 0.8143], ["La", 0.1951, 0.1635, 0.9258], ["O", 0.3411, 0.6684, 0.6418], ["La", 0.3393, 0.8994, 0.9327], ["O", 0.5059, 0.0054, 0.6426], ["Y", 0.0497, 0.863, 0.8687], ["Y", 0.8202, 0.5352, 0.6645], ["O", 0.8358, 0.6806, 0.9637], ["O", 0.8343, 0.1732, 0.9634], ["O", 0.8924, 0.9465, 0.6932], ["O", 0.5009, 0.1244, 0.9046], ["La", 0.7054, 0.8057, 0.6647], ["Y", 0.6723, 0.8329, 0.8296], ["Y", 0.3446, 0.3634, 0.6671], ["Y", 0.7199, 0.2028, 0.8162], ["O", 0.7451, 0.3887, 0.7002], ["O", 0.9245, 0.0964, 0.9082], ["La", 0.2237, 0.2741, 0.7394], ["Y", 0.1309, 0.4983, 0.8025], ["O", 0.0029, 0.5033, 0.9641], ["O", 0.1492, 0.809, 0.9655], ["O", 0.8606, 0.2312, 0.8576], ["O", 0.1633, 0.1892, 0.6917], ["O", 0.1484, 0.708, 0.7871], ["O", 0.5743, 0.9691, 0.8473], ["O", 0.6664, 0.8206, 0.9618], ["Y", 0.8528, 0.8765, 0.9334], ["O", 0.9939, 0.5159, 0.641], ["O", 0.1731, 0.3355, 0.9629], ["O", 0.4686, 0.3716, 0.7661], ["O", 0.1317, 0.4876, 0.8497], ["O", 0.9132, 0.6451, 0.8464], ["O", 0.1581, 0.8279, 0.6425], ["Y", 0.4247, 0.1479, 0.86], ["O", 0.3207, 0.1668, 0.6422], ["Y", 0.0823, 0.2502, 0.8632], ["O", 0.6961, 0.2118, 0.7643], ["Y", 0.112, 0.9767, 0.6726], ["O", 0.5157, 0.4154, 0.9046], ["O", 0.8197, 0.1585, 0.641], ["Y", 0.6002, 0.1696, 0.6785], ["O", 0.1596, 0.338, 0.641], ["O", 0.0167, 0.0138, 0.9646], ["O", 0.4087, 0.6962, 0.8116], ["La", 0.6871, 0.0652, 0.8931], ["Y", 0.5941, 0.4487, 0.7236], ["O", 0.9013, 0.4234, 0.801], ["Y", 0.967, 0.204, 0.6779], ["O", 0.2771, 0.7458, 0.7144], ["Y", 0.8538, 0.7821, 0.7291], ["O", 0.9166, 0.9404, 0.8412], ["O", 0.5198, 0.5265, 0.6395], ["O", 0.4051, 0.4803, 0.71], ["O", 0.1876, 0.3831, 0.904], ["O", 0.6592, 0.8083, 0.738], ["Y", 0.1789, 0.8422, 0.7469], ["O", 0.9803, 0.0036, 0.6392], ["Y", 0.8733, 0.6256, 0.7976], ["Y", 0.4671, 0.1596, 0.7621], ["O", 0.0467, 0.7934, 0.7049], ["O", 0.3608, 0.1716, 0.9622], ["O", 0.8272, 0.3975, 0.9138]]}, "structure_after_r2scan": {"lattice_angstrom": [[9.228, 5.328, 0.0], [-9.228, 5.328, 0.0], [0.0, 0.0, 45.345]], "sites_fractional": [["Si", 0.9981, 0.5027, 0.6051], ["Si", 0.1659, 0.8327, 0.6056], ["Si", 0.9992, 0.0044, 0.6035], ["Si", 0.1642, 0.3358, 0.6055], ["Si", 0.3351, 0.6657, 0.6061], ["Si", 0.3316, 0.1622, 0.6046], ["Si", 0.4955, 0.4977, 0.6045], ["Si", 0.6659, 0.837, 0.5948], ["Si", 0.4982, 0.0009, 0.6055], ["Si", 0.6636, 0.335, 0.605], ["Si", 0.8346, 0.6767, 0.6043], ["Si", 0.8266, 0.1694, 0.6053], ["C", 0.1679, 0.6666, 0.5915], ["C", 0.3318, 0.9975, 0.5905], ["C", 0.1668, 0.1701, 0.5909], ["C", 0.3315, 0.5001, 0.5907], ["C", 0.4974, 0.8337, 0.5904], ["C", 0.4977, 0.3333, 0.5907], ["C", 0.6637, 0.6672, 0.5902], ["C", 0.8323, 0.0047, 0.5897], ["C", 0.6631, 0.1686, 0.5905], ["C", 0.8318, 0.5049, 0.5915], ["C", 0.001, 0.8377, 0.5902], ["C", 0.9968, 0.3343, 0.5915], ["Si", 0.1669, 0.6661, 0.5497], ["Si", 0.333, 0.9997, 0.5493], ["Si", 0.1674, 0.1675, 0.5493], ["Si", 0.332, 0.4991, 0.5492], ["Si", 0.4984, 0.8332, 0.548], ["Si", 0.499, 0.3326, 0.5492], ["Si", 0.6659, 0.6657, 0.5478], ["Si", 0.8339, 0.0017, 0.5477], ["Si", 0.6658, 0.1676, 0.5493], ["Si", 0.8336, 0.501, 0.5495], ["Si", 0.0012, 0.8341, 0.549], ["Si", 0.9995, 0.3338, 0.5496], ["C", 0.1667, 0.5, 0.5351], ["C", 0.3333, 0.8333, 0.5351], ["C", 0.1667, 1.0, 0.5351], ["C", 0.3333, 0.3333, 0.5351], ["C", 0.5, 0.6667, 0.5351], ["C", 0.5, 0.1667, 0.5351], ["C", 0.6667, 0.5, 0.5351], ["C", 0.8333, 0.8333, 0.5351], ["C", 0.6667, 1.0, 0.5351], ["C", 0.8333, 0.3333, 0.5351], ["C", 0.0, 0.6667, 0.5351], ["C", 0.0, 0.1667, 0.5351], ["Si", 0.1667, 0.5, 0.4933], ["Si", 0.3333, 0.8333, 0.4933], ["Si", 0.1667, 1.0, 0.4933], ["Si", 0.3333, 0.3333, 0.4933], ["Si", 0.5, 0.6667, 0.4933], ["Si", 0.5, 0.1667, 0.4933], ["Si", 0.6667, 0.5, 0.4933], ["Si", 0.8333, 0.8333, 0.4933], ["Si", 0.6667, 1.0, 0.4933], ["Si", 0.8333, 0.3333, 0.4933], ["Si", 0.0, 0.6667, 0.4933], ["Si", 0.0, 0.1667, 0.4933], ["C", 0.1667, 0.6667, 0.4794], ["C", 0.3333, 0.0, 0.4794], ["C", 0.1667, 0.1667, 0.4794], ["C", 0.3333, 0.5, 0.4794], ["C", 0.5, 0.8333, 0.4794], ["C", 0.5, 0.3333, 0.4794], ["C", 0.6667, 0.6667, 0.4794], ["C", 0.8333, 0.0, 0.4794], ["C", 0.6667, 0.1667, 0.4794], ["C", 0.8333, 0.5, 0.4794], ["C", 0.0, 0.8333, 0.4794], ["C", 0.0, 0.3333, 0.4794], ["Si", 0.1667, 0.6667, 0.4378], ["Si", 0.3333, 0.0, 0.4378], ["Si", 0.1667, 0.1667, 0.4378], ["Si", 0.3333, 0.5, 0.4378], ["Si", 0.5, 0.8333, 0.4378], ["Si", 0.5, 0.3333, 0.4378], ["Si", 0.6667, 0.6667, 0.4378], ["Si", 0.8333, 0.0, 0.4378], ["Si", 0.6667, 0.1667, 0.4378], ["Si", 0.8333, 0.5, 0.4378], ["Si", 0.0, 0.8333, 0.4378], ["Si", 0.0, 0.3333, 0.4378], ["C", 1.0, 0.5, 0.424], ["C", 0.1667, 0.8333, 0.424], ["C", 0.0, 0.0, 0.424], ["C", 0.1667, 0.3333, 0.424], ["C", 0.3333, 0.6667, 0.424], ["C", 0.3333, 0.1667, 0.424], ["C", 0.5, 0.5, 0.424], ["C", 0.6667, 0.8333, 0.424], ["C", 0.5, 1.0, 0.424], ["C", 0.6667, 0.3333, 0.424], ["C", 0.8333, 0.6667, 0.424], ["C", 0.8333, 0.1667, 0.424], ["Si", 1.0, 0.5, 0.3822], ["Si", 0.1667, 0.8333, 0.3822], ["Si", 0.0, 0.0, 0.3822], ["Si", 0.1667, 0.3333, 0.3822], ["Si", 0.3333, 0.6667, 0.3822], ["Si", 0.3333, 0.1667, 0.3822], ["Si", 0.5, 0.5, 0.3822], ["Si", 0.6667, 0.8333, 0.3822], ["Si", 0.5, 1.0, 0.3822], ["Si", 0.6667, 0.3333, 0.3822], ["Si", 0.8333, 0.6667, 0.3822], ["Si", 0.8333, 0.1667, 0.3822], ["C", 0.1667, 0.6667, 0.3683], ["C", 0.3333, 0.0, 0.3683], ["C", 0.1667, 0.1667, 0.3683], ["C", 0.3333, 0.5, 0.3683], ["C", 0.5, 0.8333, 0.3683], ["C", 0.5, 0.3333, 0.3683], ["C", 0.6667, 0.6667, 0.3683], ["C", 0.8333, 0.0, 0.3683], ["C", 0.6667, 0.1667, 0.3683], ["C", 0.8333, 0.5, 0.3683], ["C", 0.0, 0.8333, 0.3683], ["C", 0.0, 0.3333, 0.3683], ["H", 0.1667, 0.6667, 0.3447], ["H", 0.3333, 0.0, 0.3447], ["H", 0.1667, 0.1667, 0.3447], ["H", 0.3333, 0.5, 0.3447], ["H", 0.5, 0.8333, 0.3447], ["H", 0.5, 0.3333, 0.3447], ["H", 0.6667, 0.6667, 0.3447], ["H", 0.8333, 0.0, 0.3447], ["H", 0.6667, 0.1667, 0.3447], ["H", 0.8333, 0.5, 0.3447], ["H", 0.0, 0.8333, 0.3447], ["H", 0.0, 0.3333, 0.3447], ["Si", 0.002, 0.4985, 0.0003], ["Si", 0.1632, 0.828, 0.0002], ["Si", 0.0024, 0.001, 0.9993], ["Si", 0.1704, 0.3344, 0.9989], ["Si", 0.3347, 0.6652, 0.9998], ["Si", 0.3355, 0.1633, 0.9986], ["Si", 0.5062, 0.5013, 0.0007], ["Si", 0.6661, 0.8329, 0.9984], ["Si", 0.4997, 0.0009, 0.9986], ["Si", 0.6693, 0.3344, 0.0092], ["Si", 0.8339, 0.6704, 0.0003], ["Si", 0.8367, 0.1681, 0.9979], ["C", 0.1672, 0.664, 0.0143], ["C", 0.3327, 0.9977, 0.0133], ["C", 0.1705, 0.1676, 0.0127], ["C", 0.3367, 0.4994, 0.0136], ["C", 0.501, 0.8351, 0.013], ["C", 0.5, 0.3308, 0.0145], ["C", 0.6683, 0.6685, 0.0143], ["C", 0.8342, 0.001, 0.0127], ["C", 0.6688, 0.1662, 0.0134], ["C", 0.836, 0.5027, 0.0142], ["C", 0.0005, 0.8342, 0.0142], ["C", 0.0023, 0.3325, 0.0134], ["Si", 0.1672, 0.6659, 0.0554], ["Si", 0.3324, 0.9988, 0.0549], ["Si", 0.1671, 0.1664, 0.0547], ["Si", 0.3337, 0.5002, 0.0551], ["Si", 0.4997, 0.8334, 0.0548], ["Si", 0.4989, 0.3325, 0.0565], ["Si", 0.667, 0.668, 0.0554], ["Si", 0.8338, 0.0002, 0.0546], ["Si", 0.6669, 0.1655, 0.0561], ["Si", 0.8344, 0.5014, 0.0565], ["Si", 0.9999, 0.8341, 0.0554], ["Si", 0.0011, 0.3328, 0.055], ["C", 0.1667, 0.5, 0.0693], ["C", 0.3333, 0.8333, 0.0693], ["C", 0.1667, 1.0, 0.0693], ["C", 0.3333, 0.3333, 0.0693], ["C", 0.5, 0.6667, 0.0693], ["C", 0.5, 0.1667, 0.0693], ["C", 0.6667, 0.5, 0.0693], ["C", 0.8333, 0.8333, 0.0693], ["C", 0.6667, 1.0, 0.0693], ["C", 0.8333, 0.3333, 0.0693], ["C", 0.0, 0.6667, 0.0693], ["C", 0.0, 0.1667, 0.0693], ["Si", 0.1667, 0.5, 0.1111], ["Si", 0.3333, 0.8333, 0.1111], ["Si", 0.1667, 1.0, 0.1111], ["Si", 0.3333, 0.3333, 0.1111], ["Si", 0.5, 0.6667, 0.1111], ["Si", 0.5, 0.1667, 0.1111], ["Si", 0.6667, 0.5, 0.1111], ["Si", 0.8333, 0.8333, 0.1111], ["Si", 0.6667, 1.0, 0.1111], ["Si", 0.8333, 0.3333, 0.1111], ["Si", 0.0, 0.6667, 0.1111], ["Si", 0.0, 0.1667, 0.1111], ["C", 0.1667, 0.6667, 0.125], ["C", 0.3333, 0.0, 0.125], ["C", 0.1667, 0.1667, 0.125], ["C", 0.3333, 0.5, 0.125], ["C", 0.5, 0.8333, 0.125], ["C", 0.5, 0.3333, 0.125], ["C", 0.6667, 0.6667, 0.125], ["C", 0.8333, 0.0, 0.125], ["C", 0.6667, 0.1667, 0.125], ["C", 0.8333, 0.5, 0.125], ["C", 0.0, 0.8333, 0.125], ["C", 0.0, 0.3333, 0.125], ["Si", 0.1667, 0.6667, 0.1666], ["Si", 0.3333, 0.0, 0.1666], ["Si", 0.1667, 0.1667, 0.1666], ["Si", 0.3333, 0.5, 0.1666], ["Si", 0.5, 0.8333, 0.1666], ["Si", 0.5, 0.3333, 0.1666], ["Si", 0.6667, 0.6667, 0.1666], ["Si", 0.8333, 0.0, 0.1666], ["Si", 0.6667, 0.1667, 0.1666], ["Si", 0.8333, 0.5, 0.1666], ["Si", 0.0, 0.8333, 0.1666], ["Si", 0.0, 0.3333, 0.1666], ["C", 1.0, 0.5, 0.1803], ["C", 0.1667, 0.8333, 0.1803], ["C", 0.0, 0.0, 0.1803], ["C", 0.1667, 0.3333, 0.1803], ["C", 0.3333, 0.6667, 0.1803], ["C", 0.3333, 0.1667, 0.1803], ["C", 0.5, 0.5, 0.1803], ["C", 0.6667, 0.8333, 0.1803], ["C", 0.5, 1.0, 0.1803], ["C", 0.6667, 0.3333, 0.1803], ["C", 0.8333, 0.6667, 0.1803], ["C", 0.8333, 0.1667, 0.1803], ["Si", 1.0, 0.5, 0.2221], ["Si", 0.1667, 0.8333, 0.2221], ["Si", 0.0, 0.0, 0.2221], ["Si", 0.1667, 0.3333, 0.2221], ["Si", 0.3333, 0.6667, 0.2221], ["Si", 0.3333, 0.1667, 0.2221], ["Si", 0.5, 0.5, 0.2221], ["Si", 0.6667, 0.8333, 0.2221], ["Si", 0.5, 1.0, 0.2221], ["Si", 0.6667, 0.3333, 0.2221], ["Si", 0.8333, 0.6667, 0.2221], ["Si", 0.8333, 0.1667, 0.2221], ["C", 0.1667, 0.6667, 0.236], ["C", 0.3333, 0.0, 0.236], ["C", 0.1667, 0.1667, 0.236], ["C", 0.3333, 0.5, 0.236], ["C", 0.5, 0.8333, 0.236], ["C", 0.5, 0.3333, 0.236], ["C", 0.6667, 0.6667, 0.236], ["C", 0.8333, 0.0, 0.236], ["C", 0.6667, 0.1667, 0.236], ["C", 0.8333, 0.5, 0.236], ["C", 0.0, 0.8333, 0.236], ["C", 0.0, 0.3333, 0.236], ["H", 0.1667, 0.6667, 0.2596], ["H", 0.3333, 0.0, 0.2596], ["H", 0.1667, 0.1667, 0.2596], ["H", 0.3333, 0.5, 0.2596], ["H", 0.5, 0.8333, 0.2596], ["H", 0.5, 0.3333, 0.2596], ["H", 0.6667, 0.6667, 0.2596], ["H", 0.8333, 0.0, 0.2596], ["H", 0.6667, 0.1667, 0.2596], ["H", 0.8333, 0.5, 0.2596], ["H", 0.0, 0.8333, 0.2596], ["H", 0.0, 0.3333, 0.2596], ["La", 0.967, 0.9941, 0.7934], ["O", 0.8262, 0.6974, 0.64], ["O", 0.4841, 0.5549, 0.8572], ["Y", 0.6913, 0.9758, 0.7441], ["O", 0.6011, 0.281, 0.8507], ["O", 0.4489, 0.1743, 0.7088], ["Y", 0.8517, 0.3811, 0.8597], ["Y", 0.1664, 0.5466, 0.672], ["O", 0.1293, 0.5962, 0.9088], ["La", 0.3621, 0.62, 0.7434], ["O", 0.066, 0.8594, 0.913], ["O", 0.7761, 0.505, 0.7499], ["O", 0.5183, 0.4883, 0.9656], ["O", 0.9265, 0.7781, 0.7718], ["O", 0.3672, 0.853, 0.7599], ["O", 0.6769, 0.5782, 0.694], ["O", 0.2087, 0.4065, 0.7666], ["O", 0.9265, 0.0935, 0.7497], ["O", 0.7257, 0.0904, 0.7022], ["O", 0.0329, 0.3465, 0.6994], ["Y", 0.9522, 0.6236, 0.9301], ["O", 0.4264, 0.0534, 0.8088], ["O", 0.6656, 0.3391, 0.6411], ["O", 0.335, 0.66, 0.9639], ["O", 0.1863, 0.9948, 0.7524], ["La", 0.2876, 0.6193, 0.868], ["Y", 0.3128, 0.8087, 0.8081], ["Y", 0.6276, 0.4847, 0.8747], ["O", 0.4645, 0.7474, 0.9048], ["Y", 0.9969, 0.3398, 0.933], ["O", 0.7084, 0.94, 0.7931], ["Y", 0.5663, 0.2313, 0.9333], ["O", 0.5062, 0.0204, 0.9628], ["O", 0.1183, 0.2265, 0.8161], ["La", 0.8684, 0.3326, 0.7351], ["O", 0.2139, 0.8256, 0.8506], ["La", 0.3902, 0.3989, 0.8074], ["O", 0.7885, 0.6656, 0.9017], ["La", 0.3912, 0.514, 0.9311], ["O", 0.1809, 0.0772, 0.868], ["O", 0.6272, 0.5796, 0.8024], ["La", 0.18, 0.1183, 0.9241], ["O", 0.3525, 0.6658, 0.642], ["La", 0.3207, 0.8304, 0.9319], ["O", 0.5013, 0.9892, 0.6406], ["Y", 0.9997, 0.8155, 0.8667], ["Y", 0.8281, 0.5316, 0.6683], ["O", 0.8372, 0.6708, 0.9645], ["O", 0.834, 0.1801, 0.9623], ["O", 0.845, 0.8887, 0.6906], ["O", 0.4736, 0.0531, 0.9015], ["La", 0.6205, 0.7246, 0.6701], ["Y", 0.6274, 0.76, 0.8256], ["Y", 0.3283, 0.3127, 0.6672], ["Y", 0.6671, 0.1207, 0.812], ["O", 0.7396, 0.3581, 0.6996], ["O", 0.894, 0.0302, 0.9026], ["La", 0.1845, 0.2143, 0.7367], ["Y", 0.0869, 0.4288, 0.8032], ["O", 0.9871, 0.4926, 0.9646], ["O", 0.1516, 0.8101, 0.9649], ["O", 0.8064, 0.1525, 0.8537], ["O", 0.1388, 0.1326, 0.6893], ["O", 0.0925, 0.635, 0.7858], ["O", 0.5216, 0.89, 0.8436], ["O", 0.6654, 0.8251, 0.9628], ["Y", 0.8322, 0.843, 0.9343], ["O", 0.9937, 0.5071, 0.6415], ["O", 0.1725, 0.3382, 0.9624], ["O", 0.4229, 0.2992, 0.7652], ["O", 0.0731, 0.4189, 0.8515], ["O", 0.8593, 0.5845, 0.8478], ["O", 0.153, 0.823, 0.641], ["Y", 0.3807, 0.0714, 0.8578], ["O", 0.331, 0.1518, 0.6402], ["Y", 0.0352, 0.1822, 0.863], ["O", 0.6558, 0.1494, 0.7622], ["Y", 0.0615, 0.9128, 0.6707], ["O", 0.4742, 0.3383, 0.9086], ["O", 0.8137, 0.1611, 0.6407], ["Y", 0.5952, 0.1527, 0.6742], ["O", 0.1672, 0.3451, 0.6421], ["O", 0.0069, 0.0023, 0.9633], ["O", 0.3392, 0.6136, 0.8114], ["La", 0.6559, 0.9826, 0.8886], ["Y", 0.569, 0.3958, 0.7251], ["O", 0.8509, 0.356, 0.806], ["Y", 0.9293, 0.1318, 0.6765], ["O", 0.2135, 0.6557, 0.714], ["Y", 0.815, 0.7362, 0.7287], ["O", 0.8639, 0.8817, 0.8394], ["O", 0.4998, 0.5025, 0.6404], ["O", 0.3758, 0.4376, 0.7092], ["O", 0.1589, 0.3192, 0.9026], ["O", 0.6065, 0.7505, 0.7293], ["Y", 0.1265, 0.7659, 0.7443], ["O", 0.9835, 0.0112, 0.6387], ["Y", 0.8338, 0.5681, 0.7962], ["Y", 0.4207, 0.0879, 0.7583], ["O", 0.9873, 0.7246, 0.7026], ["O", 0.3547, 0.1705, 0.9625], ["O", 0.8001, 0.3649, 0.9105]]}, "definitions": "The barrier for holes is the channel's valence edge less the insulator's, and that for electrons is the insulator's conduction edge less the channel's. By our own rule, the glass's valence edge passes over one filled level for every 20 anions, which in oxides usually puts it 0.2 to 0.7 eV under the highest, and with nitrogen can put it further. Its conduction edge passes over up to as many empty levels that are spread over fewer than ten atoms.", "notes_on_the_results": {"caveats": ["Half or more of this design's stacks partly crystallised, so its mean barriers aren't those of a wholly amorphous insulator."]}, "run_times": ["r²SCAN and HSE06 on the channel's crystal (8 atoms): 8 s on 16 vCPUs (Intel Xeon).", "melt, quench and vibrations of the glass with PET-MAD, 6 runs (100 atoms): 832 to 2,597 s each on 4 vCPUs (AMD EPYC, Intel Xeon).", "r²SCAN relaxation of the glass in the DFT code, 6 runs (100 atoms): 227 to 1,230 s each on 16 vCPUs (AMD EPYC, Intel Xeon).", "levels of the glass in the DFT code, once with HSE06 and twice with dielectric-dependent PBE0, 6 runs (100 atoms): 257 to 432 s each on 16 vCPUs (AMD EPYC, Intel Xeon).", "melt and quench of the insulator on the channel with PET-MAD, 10 runs (270 atoms): 1,008 to 3,319 s each on 16 vCPUs (AMD EPYC).", "r²SCAN relaxation of the stack in the DFT code, 10 runs (366 atoms): 170 to 353 s each on 16 vCPUs (AMD EPYC, Intel Xeon)."]}